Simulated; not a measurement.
{"formula": "TbBiCl6", "space_group": "C2", "property": "band gap", "method": {"name": "HSE06, without phonons or spin–orbit coupling, but for the values that name the coupling", "program": "Our DFT code (and our DFT code for the ground state's spin–orbit coupling)", "known_error": "In our tests on 56 compounds of Tl, Pb or Bi, HSE06 without spin–orbit coupling missed the measured gap by 0.5 eV on average, and was usually too wide."}, "notes": ["HSE06's band edges were sought on its k-mesh, at points where the ground state's bands lie at or near their edges, and where its own levels pointed to a narrower gap. So a place that symmetry doesn't fix is usually taken from those bands, and is only rough.", "Real 4f levels can lie within the gap, and absorb light below it.", "In our tests on 16 gaps under 4 eV, HSE06 with the coupling was 0.2 eV narrower than measured on average, and it can be 1 eV narrower in an ionic crystal.", "Coordinates of k are in the reciprocal axes of the conventional cell.", "The remaining notes are on the crystal's structure and ground state.", "Tb is calculated as trivalent, with its 4f electrons held in the core, so their moment and levels are left out. Its PAW file is pslibrary's, regenerated with an added f projector that was set by agreement with VASP."], "structure": {"cell": {"a": 6.932, "b": 11.967, "c": 6.321, "beta": 111.25}, "sites": [["Tb", "2a", 0, 0, 0], ["Bi", "2a", 0, 0.6676, 0], ["Cl", "4c", 0.2271, 0.8372, 0.2571], ["Cl", "4c", 0.2374, 0.007, 0.7516], ["Cl", "4c", 0.2468, 0.6563, 0.7498]], "relaxed_in": "r²SCAN+rVV10", "starting_structure": "a calculated one from the Open Quantum Materials Database"}, "values": {"band_gap_eV": 5.08, "gap_type": "indirect, but nearly direct", "valence_top_at": "near k = (0.22, 0.06, 0.27)", "conduction_bottom_at": "near k = (0.06, 0, 0.26)", "least_direct_gap_eV": 5.1, "least_direct_gap_at": "near k = (0.19, 0.03, 0.25)", "band_gap_with_spin_orbit_eV": 3.9, "least_direct_gap_with_spin_orbit_eV": 3.96}, "ground_state": {"method": "r²SCAN+rVV10", "program": "Our DFT code, and our DFT code for spin–orbit coupling", "energy_above_hull_meV_per_atom": 37, "band_gap_eV": 4.49, "band_gap_with_spin_orbit_eV": 3.31, "magnetic_order_without_4f_moments": "none"}, "notes_on_the_results": {"notes": ["At their nearest, the two edges' k-points lie 0.17 Å⁻¹ apart.", "The gap with spin–orbit coupling is HSE06's, less the 1.18 eV that the coupling takes from the gap in r²SCAN+rVV10 on this structure. That is only an estimate. The least direct gap with it is estimated in the same way. HSE06 itself wasn't run with the coupling, which the build that ran it can't add with 4f electrons in the core.", "The remaining notes are on the crystal's structure and ground state.", "The earlier builds can't add it with PAW files that hold 4f electrons in the core. The two runs' gaps are 3.31 eV with the coupling and 4.49 eV without it, and the gap that is given adds that change to the ground state's own."]}, "run_times": {"this_property": ["Our DFT code, HSE06 single point with band energies (8 atoms, 3×3×3 k-mesh, bands at 9 k-points): 92 s on 16 vCPUs (Intel Xeon)."]}}